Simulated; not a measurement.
{"formula": "Cr3B4", "space_group": "Immm", "property": "electron–phonon coupling and superconductivity", "method": {"name": "An attempt at harmonic phonons and their coupling to the electrons by linear response in r²SCAN, without spin–orbit coupling, and then at the isotropic Eliashberg equations, with an assumed μ* of 0.13, the conventional value (arXiv:cond-mat/9604124), which we take at the phonons' root mean square energy", "program": "dft", "known_error": "In our tests on 39 superconductors it gave 0.3 to 5.5 times the measured transition temperature, and typically 1.3 times, on 20 its λ was typically 1.5 times the value inferred from experiment, and a few metals that hardly superconduct, or don't, got transitions of up to 12 K."}, "notes": ["Spin fluctuations are left out, and if they are strong here they would lower the transition, or remove it.", "In our test, V and two compounds of Ni got three to five times their measured transitions, and other crystals that are rich in V, Cr or Ni may too.", "The remaining notes are on the crystal's structure and ground state.", "r²SCAN puts the magnetic metals Cr, Fe and Co too low in energy beside many of their compounds, so one that has been made can seem unstable, most of all where that element is among its competing phases.", "r²SCAN can give a metal moments that are too large, or that the real one lacks, and can choose the wrong order."], "caution": "Some of these results are doubtful; see the notes after them.", "values": {"electron_phonon_coupling_lambda": null, "superconducting_temperature_K": null}, "structure": {"cell": {"a": 2.913, "b": 3.066, "c": 12.849}, "sites": [["Cr", "2a", 0, 0, 0], ["Cr", "4j", 0.5, 0, 0.1853], ["B", "4i", 0, 0, 0.4337], ["B", "4j", 0.5, 0, 0.3592]], "relaxed_in": "r²SCAN", "starting_structure": "a measured one from the Crystallography Open Database"}, "ground_state": {"method": "r²SCAN", "program": "dft", "energy_above_hull_meV_per_atom": 11, "magnetic_order": "antiferromagnetic"}, "notes_on_the_results": {"notes": ["No value is given. The ground state has moments, which a run in PBEsol didn't keep, and this calculation is of the crystal without them.", "The run's numbers follow all the same. They may be far off.", "The DFT code relaxed the crystal again in r²SCAN, where its volume is 4.3% smaller and its cell's proportions change by 7%. Linear response gave its harmonic phonons and their coupling to the electrons, on a mesh that stands for a supercell 12 Å wide. The electrons' smearing of 0.4 eV, with which the phonons were calculated, can hide a weak charge-density wave. For the sums over the Fermi surface, the phonons and their coupling were interpolated onto a much denser mesh.", "Coupling: λ = 0.45, with 0.56 states per eV per atom at r²SCAN's Fermi level. The phonons that couple have a logarithmic mean of 35.3 meV and a root mean square of 43.1 meV, so λ⟨ω²⟩ = 829 meV². That product goes inversely as the mass of the atoms that move, so it weighs light atoms most, and compares the strength of scattering only between crystals of like masses. The highest phonon is 118.6 meV.", "Phonons under 33.0 meV give half of λ. By wavevector, the 38% of the zone that couples most strongly gives half. The three lowest of the 21 branches give 39%. By the atoms that move, Cr gives 0.35 and B gives 0.10.", "Transition: the isotropic Eliashberg equations give 1.4 K with an assumed repulsion of μ* = 0.13 at the phonons' root mean square energy, 2.8 K with 0.10 and 0.61 K with 0.16. McMillan's formula gives 1.6 K, and Allen and Dynes's 1.6 K.", "The anisotropic equations, which let the gap vary over the Fermi surface as it can in a clean crystal, and follow the density of states away from the Fermi level, give 1.9 K. At a quarter of that temperature, the middle 90% of the states at the Fermi level have gaps of 0.16 to 0.37 meV, a spread of 78% of their mean.", "The coupling makes the electrons 1 + λ = 1.45 times as heavy, and with that their heat capacity over the temperature is γ = 13.29 mJ/(mol K²) per formula unit. The bands alone give a plasma energy of E = 4.4 eV and a Fermi speed of v = 0.32 × 10⁶ m/s, in the mean over directions. Without defects, the London penetration depth is then ħc√(1 + λ)/E = 54 nm. Mitrović's fit gives a superconducting gap of Δ = 0.216 meV for the isotropic transition, and so a coherence length of ħv/(πΔ(1 + λ)) = 215 nm.", "With an eighth of the points on the mesh for the Fermi surface, λ comes out 4% lower, and the transition 0.3 K lower. The full mesh's density of states is within 3% of the converged one. The phonons' own mesh wasn't refined. The phonons were calculated directly at none of the wavevectors that would double the primitive cell, so an instability there could be missed.", "The remaining notes are on the crystal's structure and ground state.", "In its magnetic order, a distortion strains the crystal by up to 0.5%, which is averaged out in the structure that is given."]}, "run_times": {"this_property": ["r²SCAN single point, 2 runs (7 atoms): 7 s (160 k-points) and 15 s (1,600 k-points) on 4 vCPUs (AMD EPYC).", "r²SCAN relaxation (7 atoms, 675 k-points, 8 steps): 24 s on 4 vCPUs (AMD EPYC).", "r²SCAN DFPT electron–phonon coupling with its ground state, Boltzmann resistivity and Eliashberg equations (7 atoms, 675 k-points, 25-point q-mesh, 12,800-point fine k- and q-mesh): 2.0 h on 60 vCPUs (Intel Xeon).", "Together these used 119 vCPU-hours."]}}